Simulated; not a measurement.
{"formula": "Ni2IrPt3", "space_group": "Cmmm", "property": "magnetocrystalline anisotropy and orbital moments", "method": {"name": "r²SCAN with spin–orbit coupling, in the projected form, by second variation, summed by tetrahedra", "program": "dft", "known_error": "On 20 ferromagnetic metals in our tests, given their measured structures and orders, it had the measured easy direction for 16 and the anisotropy constant within a factor of two for 10, but another order can reverse its sign. r²SCAN has no unique form for spins that can tilt. On 60 random magnets with small cells, in the DFT code but with smearing, older PAW data and coarser k-meshes, the spin–orbit part in its multicollinear form, which we trust less, differed from the projected form's by a median of 21%, and had the other sign for 6. In the projected form, second variation came within 10% of self-consistent runs for 56 of the 58 of those that had both."}, "notes": ["The anisotropy is for 0 K, and includes the dipolar energy. We haven't tested the orbital moments against measurements.", "An element's sites are numbered as they come in the structure.", "The remaining notes are on the crystal's structure and ground state.", "r²SCAN can give a metal moments that are too large, or that the real one lacks, and can choose the wrong order."], "caution": "Some of these results are doubtful; see the notes after them.", "structure": {"cell": {"a": 3.839, "b": 11.511, "c": 7.423}, "sites": [["Ni", "2a", 0, 0, 0], ["Ni", "2d", 0, 0, 0.5], ["Ni", "4i", 0, 0.3332, 0], ["Ir", "4j", 0, 0.334, 0.5], ["Pt", "4l", 0, 0.5, 0.241], ["Pt", "8n", 0, 0.1655, 0.2401]], "relaxed_in": "r²SCAN", "starting_structure": "a calculated one from the Alexandria database"}, "values": {"anisotropy_constant_MJ_per_m3": 0.1, "anisotropy_energy_meV_per_magnetic_atom": 0.026, "easy_axis": "b", "hard_axis": "c", "direction_is_clear_of_the_k_point_error": false, "spin_magnetisation_T": 0.38, "orbital_moments_μB": {"spins along b": {"Ni1": 0.027, "Ni2": 0.002, "Ni3": 0.005, "Ir": 0.007, "Pt1": 0.078, "Pt2": 0.059}, "spins along a": {"Ni1": 0.014, "Ni2": 0.008, "Ni3": 0.015, "Ir": 0.02, "Pt1": 0.06, "Pt2": 0.072}}}, "ground_state": {"method": "r²SCAN", "program": "dft", "energy_above_hull_meV_per_atom": 77, "magnetic_order": "ferromagnetic"}, "notes_on_the_results": {"notes": ["Spin–orbit coupling is added to the collinear state by second variation. In r²SCAN the spin moments within atomic spheres are Ni1 1.03, Ni2 0.82, Ni3 0.86, Ir 0.24, Pt1 0.27, Pt2 0.26 μB.", "The easiest direction comes out as b. Spins along a cost 0.0264 meV per magnetic atom more, and along c, the hardest, 0.3066. The barrier between the first two is K = 0.103 MJ/m³, to within about 0.145 from the k-points and how they are summed. K is too near its error, so which direction is easier isn't settled.", "In meV per magnetic atom, the energy along a less that along b is made of +0.042 from spin–orbit coupling in second variation with smearing, −0.015 from removing the smearing and +0.000 from the dipolar fields between the atoms (without a sample's shape). Half the change in each element's spin–orbit energy is Ni +0.127, Ir +0.169, Pt −0.277. That splits what two elements cause together equally between them, and would add up to the first part if second order were exact.", "Orbital moments are means over a site's atoms, projected on orthogonalised (Löwdin) atomic orbitals, in second variation, and positive where parallel to the atom's spin.", "The anisotropy field 2|K|/M would be 0.68 T and the hardness 0.95, but no field, magnetic hardness or energy product is given as a value, since K's sign isn't settled.", "The elements' parts nearly cancel, so second variation may be far off a self-consistent result.", "The dipolar part is summed over the spin density of the run without spin–orbit coupling. It leaves out each atom's field on itself, taking an atom to be all the points that lie nearest to it. With touching spheres as the atoms, it would be −0.0002 meV per magnetic atom, in place of −0.0003.", "In its projected form, r²SCAN sees the spin density only along the direction that is being tested, so a tilt of the spins away from that direction has no exchange field.", "By the DFT code's own check, second variation's spin–orbit part may be off even in sign, through terms of higher order in the coupling or too coarse a k-mesh.", "The finest k-mesh has 8,100 points. The directions' energies are summed on it by tetrahedra, which have no smearing but converge more slowly with the k-mesh. The density, the spin and orbital moments and the elements' shares have a Gaussian smearing of 0.1 eV. The PAW data and the cutoff, of 627 eV, are the defaults of the DFT code."]}, "run_times": {"this_property": ["r²SCAN single point (12 atoms, 300 k-points, spin-polarised): 45 s on 8 vCPUs (Intel Xeon).", "NumPy and SciPy, dipolar sum over the spin density: 6 s on 8 vCPUs (Intel Xeon).", "r²SCAN single point with force-theorem magnetic anisotropy, continued from the converged state, 2 runs (12 atoms, 300 k-points, spin-polarised): 6.5 min (2,400-point k-mesh for the non-self-consistent bands) and 13 min (8,100-point k-mesh for the non-self-consistent bands) on 8 vCPUs (Intel Xeon).", "Together these used 2.8 vCPU-hours."]}}